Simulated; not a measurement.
{"formula": "SrCuMg(PO4)2", "space_group": "P-1", "property": "altermagnetism and spin splitting", "method": {"name": "r²SCAN+U (U = 3 eV on Cu)", "program": "dft", "known_error": "Its classing of a given order agreed with a second analysis for all 137 antiferromagnets in our tests, so it is as sure as the calculated order and structure."}, "notes": ["These values belong to the calculated collinear order, which may well not be the real one, and another order would have others.", "The remaining notes are on the crystal's structure and ground state.", "In our tests on ten oxides and oxychlorides of divalent Cu, the gap in r²SCAN with a U missed measured ones by 0.4 eV on average, and was from 1.0 too narrow to 0.4 too wide.", "r²SCAN+U can choose the wrong magnetic order, or give one to a crystal that really has none."], "structure": {"cell": {"a": 5.601, "b": 6.6, "c": 9.1, "alpha": 109.29, "beta": 101.63, "gamma": 99.32}, "sites": [["Sr", "2i", 0.2355, 0.2005, 0.4388], ["Cu", "2i", 0.142, 0.8546, 0.0471], ["Mg", "2i", 0.4987, 0.4184, 0.1502], ["P", "2i", 0.1095, 0.5732, 0.2561], ["P", "2i", 0.3426, 0.0274, 0.7994], ["O", "2i", 0.118, 0.4037, 0.092], ["O", "2i", 0.1219, 0.9359, 0.857], ["O", "2i", 0.1396, 0.481, 0.7024], ["O", "2i", 0.1531, 0.8047, 0.2495], ["O", "2i", 0.2473, 0.9878, 0.6218], ["O", "2i", 0.3413, 0.5549, 0.3725], ["O", "2i", 0.4503, 0.1032, 0.1753], ["O", "2i", 0.4618, 0.2761, 0.9065]], "relaxed_in": "r²SCAN+U (U = 3 eV on Cu)", "starting_structure": "a calculated one from the Materials Project"}, "values": {"is_altermagnet": false, "largest_spin_moment_within_a_sphere_μB": 0.74}, "ground_state": {"method": "r²SCAN+U", "program": "dft", "energy_above_hull_meV_per_atom": 4, "magnetic_order": "antiferromagnetic"}, "notes_on_the_results": {"notes": ["In the calculated order, spins are opposed in all of the Cu–Cu pairs at 2.91 Å. The real crystal's pattern can be another.", "It isn't an altermagnet, since an inversion takes one spin's atoms to the other's, which makes the two spins' bands the same at every k-point. None of the orders that were searched is one."]}}